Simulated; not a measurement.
{"material": "amorphous Ga₀.₇Si₀.₃O₁.₆₅ on GaN", "family": "amorphous insulators on GaN and silicon carbide", "design": {"channel": "GaN", "host": "Ga", "guest": "Si", "share": 0.3, "nitrogen": 0}, "what": "one cell of amorphous Ga₀.₇Si₀.₃O₁.₆₅", "formula": "Ga32O76Si14", "method": "Quenched from the melt with the learned potential PET-MAD, which also gave the vibrations, and relaxed with its cell in r²SCAN (our DFT code). The gap with vibrations is from one snapshot, so its difference from the gap at rest is noisy. A gap is at Γ. It passes over one filled level for every 20 anions, and up to as many empty ones that are spread over fewer than ten atoms. The optical permittivity is from r²SCAN in VASP.", "check_against_measurements": {"summary": "Barriers for holes were compared with 18 photoemission values from three groups, mostly of simple oxides on GaN. A change of insulator within one group's values was 0.63 eV off, against 1.03 eV for predicting no change, but among the metal oxides alone it was hardly better than predicting no change. Barriers for electrons failed the same check (1.6 eV off, no better than no change), and oxynitrides, the interface's own dipole and the other properties are unchecked.", "properties": {"barrier for holes": {"bar": "missed, with an error in a change of 0.63 eV, where 0.5 was allowed and predicting no change gives 1.03", "least_change_taken_as_resolved": "0.65 eV"}}, "failed": {"barrier for electrons": "an error in a change of 1.63 eV, against a bar of 0.50 and 1.60 for predicting no change"}}, "known_limit": "Against 12 measured cases on GaN and SiC, ten of this method's conduction edges were within about 0.8 eV, as often high as low. MgO's was about 3 eV too low, and that of an oxide of Al and Ti 1.5 eV too high. So a change in the barrier for electrons between insulators was no better than predicting none.", "caveats": ["By our own rule, a cell is partly crystallised if its cations' strongest Bragg peak is over half a perfect crystal's. Glassy ones have 0.15 to 0.4 of it, and some lie between.", "The hybrid's gaps of these glasses can miss those of real films by about 2 eV either way. Silica's is 9.9 eV against a measured 8.9 (Afanas'ev and Stesmans, 2000), and MgO's barriers on GaN are 2.3 eV for holes and 0.1 for electrons, against a measured 1.2 and 2.8 (Supardan and colleagues, 2019)."], "quench_ps": 15.0, "partly_crystallised": false, "density_g_cm3": 3.732, "optical_permittivity_zz": 2.722, "gap_ev": {"r2scan": 3.309, "hse06": 4.495, "dielectric_dependent_pbe0": 6.463, "dielectric_dependent_pbe0_with_vibrations": 6.31}, "cations": {"Ga": {"anions_around": 4.156, "median_bond_angstrom": 1.861}, "Si": {"anions_around": 4.0, "median_bond_angstrom": 1.619}}, "largest_force_left_ev_angstrom": 0.037, "structure_from_learned_potential": {"lattice_angstrom": [[11.972, 0.0, 0.0], [0.0, 11.972, 0.0], [0.0, 0.0, 11.972]], "sites_fractional": [["O", 0.714, 0.4667, 0.5063], ["O", 0.4482, 0.5091, 0.9792], ["O", 0.7319, 0.4922, 0.7395], ["O", 0.0513, 0.9073, 0.5466], ["O", 0.9782, 0.8077, 0.9169], ["O", 0.7781, 0.8262, 0.2635], ["O", 0.2593, 0.1595, 0.1843], ["Si", 0.2737, 0.7064, 0.3161], ["O", 0.288, 0.3854, 0.6901], ["O", 0.0145, 0.4175, 0.8771], ["O", 0.903, 0.6023, 0.239], ["O", 0.5478, 0.0938, 0.5111], ["O", 0.4669, 0.6518, 0.4998], ["O", 0.4334, 0.8839, 0.6149], ["Ga", 0.6529, 0.8928, 0.32], ["O", 0.6285, 0.9006, 0.9414], ["Ga", 0.924, 0.8749, 0.4538], ["Ga", 0.5648, 0.9526, 0.5703], ["O", 0.0078, 0.8182, 0.1548], ["Si", 0.9194, 0.7457, 0.8173], ["O", 0.2098, 0.5791, 0.8264], ["Si", 0.4407, 0.8212, 0.1534], ["Si", 0.5307, 0.6058, 0.0187], ["Ga", 0.6486, 0.4229, 0.373], ["Ga", 0.8817, 0.4623, 0.798], ["O", 0.9267, 0.8228, 0.7007], ["Ga", 0.35, 0.9753, 0.7166], ["O", 0.8028, 0.7338, 0.0535], ["O", 0.3291, 0.8658, 0.8255], ["Ga", 0.9698, 0.2776, 0.9256], ["Ga", 0.1444, 0.0756, 0.8432], ["Ga", 0.8649, 0.8591, 0.1365], ["O", 0.0967, 0.1942, 0.9365], ["O", 0.0758, 0.2209, 0.3442], ["Si", 0.0124, 0.2108, 0.4616], ["Si", 0.4134, 0.5448, 0.427], ["Ga", 0.8922, 0.6054, 0.0875], ["O", 0.3295, 0.7885, 0.2244], ["O", 0.9887, 0.506, 0.4315], ["O", 0.8334, 0.9954, 0.0813], ["Si", 0.1514, 0.0095, 0.5171], ["O", 0.0331, 0.3205, 0.5369], ["Ga", 0.4358, 0.3866, 0.7423], ["O", 0.4712, 0.1201, 0.2416], ["Si", 0.7048, 0.4464, 0.1102], ["O", 0.5867, 0.8517, 0.4541], ["Ga", 0.0743, 0.7666, 0.0329], ["O", 0.2124, 0.7614, 0.9707], ["O", 0.8321, 0.1591, 0.2311], ["O", 0.5434, 0.8657, 0.2244], ["Ga", 0.6139, 0.7005, 0.4933], ["Ga", 0.7326, 0.2479, 0.9352], ["O", 0.6261, 0.268, 0.4099], ["Ga", 0.5669, 0.1387, 0.3548], ["Ga", 0.2445, 0.7331, 0.8058], ["O", 0.4502, 0.3013, 0.87], ["O", 0.2662, 0.7646, 0.4383], ["O", 0.6465, 0.3497, 0.024], ["O", 0.0446, 0.0031, 0.7577], ["Ga", 0.2165, 0.1635, 0.3429], ["O", 0.655, 0.7034, 0.6433], ["O", 0.1233, 0.7881, 0.7325], ["Ga", 0.6996, 0.7734, 0.9457], ["Ga", 0.081, 0.5532, 0.8948], ["O", 0.6056, 0.6501, 0.9069], ["O", 0.1811, 0.0011, 0.9794], ["O", 0.7916, 0.8587, 0.5225], ["O", 0.2825, 0.1096, 0.7911], ["Ga", 0.3314, 0.3347, 0.541], ["Ga", 0.027, 0.6204, 0.3403], ["O", 0.0214, 0.1042, 0.1415], ["O", 0.8202, 0.4779, 0.0446], ["O", 0.6646, 0.9477, 0.6928], ["O", 0.3086, 0.6746, 0.6709], ["O", 0.4255, 0.309, 0.1342], ["Si", 0.3962, 0.1775, 0.1445], ["O", 0.4934, 0.5215, 0.7256], ["O", 0.7144, 0.4086, 0.2371], ["Ga", 0.8107, 0.6885, 0.3286], ["O", 0.6213, 0.5534, 0.1049], ["Si", 0.7537, 0.4159, 0.621], ["O", 0.6431, 0.1438, 0.8865], ["O", 0.4003, 0.9175, 0.0699], ["Si", 0.8905, 0.1109, 0.1191], ["O", 0.0372, 0.6096, 0.0308], ["O", 0.7094, 0.2911, 0.6429], ["O", 0.8927, 0.4392, 0.6348], ["Si", 0.8323, 0.094, 0.3494], ["O", 0.6979, 0.0449, 0.3501], ["Ga", 0.483, 0.3653, 0.0086], ["O", 0.8397, 0.314, 0.8434], ["O", 0.1534, 0.6611, 0.2764], ["Ga", 0.4121, 0.1512, 0.8707], ["O", 0.4795, 0.0484, 0.777], ["Ga", 0.1523, 0.1167, 0.0762], ["O", 0.6796, 0.6367, 0.375], ["O", 0.7817, 0.7544, 0.8137], ["O", 0.9398, 0.7305, 0.4083], ["O", 0.4777, 0.7135, 0.0755], ["O", 0.3571, 0.5985, 0.3182], ["O", 0.3142, 0.2389, 0.4304], ["O", 0.8773, 0.1817, 0.4449], ["O", 0.3936, 0.1292, 0.0189], ["Ga", 0.7585, 0.8255, 0.6655], ["Ga", 0.2408, 0.5331, 0.6654], ["Ga", 0.3605, 0.7601, 0.5549], ["Ga", 0.6184, 0.0035, 0.8347], ["O", 0.0947, 0.5183, 0.6272], ["Ga", 0.5942, 0.2373, 0.5602], ["O", 0.2299, 0.9747, 0.619], ["O", 0.9464, 0.6108, 0.8137], ["Si", 0.0095, 0.4518, 0.5507], ["O", 0.5034, 0.4552, 0.394], ["O", 0.8647, 0.2083, 0.0223], ["O", 0.4664, 0.2969, 0.6168], ["Si", 0.0517, 0.8884, 0.6876], ["Ga", 0.6153, 0.5988, 0.7541], ["O", 0.2044, 0.0183, 0.3957], ["O", 0.9145, 0.9881, 0.3539], ["Ga", 0.2929, 0.894, 0.9734], ["O", 0.3179, 0.4889, 0.508], ["O", 0.0727, 0.1172, 0.5402]]}, "structure_after_r2scan": {"lattice_angstrom": [[12.144, -0.252, -0.049], [-0.252, 12.003, -0.135], [-0.049, -0.135, 11.731]], "sites_fractional": [["O", 0.706, 0.4685, 0.5117], ["O", 0.4559, 0.5061, 0.9768], ["O", 0.7324, 0.4919, 0.7465], ["O", 0.056, 0.9052, 0.5374], ["O", 0.9885, 0.8118, 0.9123], ["O", 0.7716, 0.8197, 0.2636], ["O", 0.2598, 0.1634, 0.1805], ["Si", 0.2656, 0.6975, 0.3148], ["O", 0.2904, 0.3868, 0.6964], ["O", 0.0111, 0.4199, 0.8826], ["O", 0.8965, 0.6021, 0.2392], ["O", 0.5507, 0.0893, 0.5095], ["O", 0.4619, 0.6492, 0.4936], ["O", 0.4337, 0.8808, 0.6121], ["Ga", 0.653, 0.8891, 0.3223], ["O", 0.6282, 0.9004, 0.948], ["Ga", 0.9236, 0.879, 0.449], ["Ga", 0.5662, 0.9514, 0.5741], ["O", 0.0119, 0.8266, 0.1621], ["Si", 0.9201, 0.7453, 0.8171], ["O", 0.2064, 0.5834, 0.832], ["Si", 0.4363, 0.8167, 0.1562], ["Si", 0.5359, 0.6074, 0.02], ["Ga", 0.6416, 0.4271, 0.372], ["Ga", 0.8769, 0.4608, 0.8071], ["O", 0.9352, 0.8066, 0.6923], ["Ga", 0.3508, 0.9758, 0.71], ["O", 0.8108, 0.7407, 0.0535], ["O", 0.3294, 0.8728, 0.8252], ["Ga", 0.9708, 0.2753, 0.9191], ["Ga", 0.1485, 0.0756, 0.8355], ["Ga", 0.8721, 0.8662, 0.1493], ["O", 0.0952, 0.1941, 0.9271], ["O", 0.0758, 0.2249, 0.3463], ["Si", 0.0152, 0.208, 0.4657], ["Si", 0.4057, 0.5385, 0.4205], ["Ga", 0.8927, 0.6136, 0.0848], ["O", 0.324, 0.7767, 0.2211], ["O", 0.9839, 0.5044, 0.4371], ["O", 0.8393, 0.9943, 0.0816], ["Si", 0.1533, 0.0102, 0.5088], ["O", 0.0287, 0.3188, 0.545], ["Ga", 0.4384, 0.3904, 0.744], ["O", 0.4683, 0.1168, 0.2399], ["Si", 0.7063, 0.4527, 0.1092], ["O", 0.5999, 0.8454, 0.4624], ["Ga", 0.0762, 0.776, 0.0364], ["O", 0.2115, 0.7708, 0.9726], ["O", 0.836, 0.1613, 0.2324], ["O", 0.5327, 0.8638, 0.2389], ["Ga", 0.6086, 0.6927, 0.4932], ["Ga", 0.7338, 0.2479, 0.9385], ["O", 0.6189, 0.2699, 0.4069], ["Ga", 0.5689, 0.1335, 0.3513], ["Ga", 0.2447, 0.7369, 0.8072], ["O", 0.4563, 0.3014, 0.8679], ["O", 0.2646, 0.7573, 0.4398], ["O", 0.6486, 0.3521, 0.023], ["O", 0.0503, 0.9952, 0.7499], ["Ga", 0.2109, 0.1644, 0.3379], ["O", 0.6627, 0.7017, 0.6417], ["O", 0.1372, 0.7888, 0.7155], ["Ga", 0.7056, 0.7812, 0.9502], ["Ga", 0.0778, 0.5579, 0.8985], ["O", 0.6118, 0.6538, 0.9093], ["O", 0.181, 0.0051, 0.9764], ["O", 0.8033, 0.8919, 0.5333], ["O", 0.287, 0.1095, 0.7873], ["Ga", 0.3293, 0.3316, 0.5437], ["Ga", 0.0164, 0.6212, 0.3468], ["O", 0.0235, 0.1153, 0.1396], ["O", 0.8172, 0.4859, 0.0372], ["O", 0.6623, 0.9441, 0.6994], ["O", 0.3146, 0.6699, 0.6768], ["O", 0.4319, 0.3072, 0.1362], ["Si", 0.3966, 0.1762, 0.1439], ["O", 0.5002, 0.5231, 0.7191], ["O", 0.7156, 0.4151, 0.2379], ["Ga", 0.8024, 0.6834, 0.327], ["O", 0.6254, 0.5576, 0.1074], ["Si", 0.7508, 0.4161, 0.624], ["O", 0.6377, 0.1419, 0.8992], ["O", 0.4025, 0.9149, 0.0749], ["Si", 0.8939, 0.1142, 0.1183], ["O", 0.0365, 0.6189, 0.035], ["O", 0.7047, 0.2908, 0.6438], ["O", 0.8887, 0.4385, 0.638], ["Si", 0.833, 0.0897, 0.3474], ["O", 0.6986, 0.0433, 0.3454], ["Ga", 0.489, 0.365, 0.0102], ["O", 0.8384, 0.3099, 0.8414], ["O", 0.1417, 0.6576, 0.2784], ["Ga", 0.4176, 0.1516, 0.8666], ["O", 0.4824, 0.0482, 0.7726], ["Ga", 0.1507, 0.1231, 0.0701], ["O", 0.6728, 0.6279, 0.3728], ["O", 0.7865, 0.7652, 0.8152], ["O", 0.9278, 0.7298, 0.4149], ["O", 0.4801, 0.7115, 0.0779], ["O", 0.341, 0.5876, 0.3144], ["O", 0.3114, 0.2318, 0.4326], ["O", 0.8824, 0.17, 0.4511], ["O", 0.3919, 0.1249, 0.0154], ["Ga", 0.761, 0.8316, 0.665], ["Ga", 0.2403, 0.53, 0.6728], ["Ga", 0.3604, 0.753, 0.5561], ["Ga", 0.6139, 0.0018, 0.8408], ["O", 0.0947, 0.5155, 0.6352], ["Ga", 0.5875, 0.2379, 0.5594], ["O", 0.2409, 0.9823, 0.6031], ["O", 0.9409, 0.6107, 0.8202], ["Si", 0.0057, 0.4495, 0.5568], ["O", 0.4973, 0.4561, 0.3833], ["O", 0.867, 0.2077, 0.0202], ["O", 0.4631, 0.296, 0.6169], ["Si", 0.0554, 0.8791, 0.6793], ["Ga", 0.6226, 0.5996, 0.7552], ["O", 0.1913, 0.0173, 0.3796], ["O", 0.91, 0.9829, 0.3378], ["Ga", 0.2942, 0.9052, 0.9753], ["O", 0.3157, 0.4815, 0.5068], ["O", 0.0796, 0.1172, 0.5401]]}, "run_times": ["r²SCAN and HSE06 on the channel's crystal in our DFT code (4 atoms): 11 s on 16 vCPUs (Intel Xeon).", "melt, quench and vibrations of the glass with PET-MAD, 6 runs (122 atoms): 1,129 to 1,487 s each on 4 vCPUs (Intel Xeon).", "r²SCAN relaxation of the glass in our DFT code, 6 runs (122 atoms): 143 to 1,063 s each on 16 vCPUs (AMD EPYC, Intel Xeon).", "levels of the glass in our DFT code, once with HSE06 and twice with dielectric-dependent PBE0, 6 runs (122 atoms): 358 to 1,308 s each on 16 vCPUs (AMD EPYC, Intel Xeon).", "melt and quench of the insulator on the channel with PET-MAD, 10 runs (304 atoms): 1,395 to 2,077 s each on 16 vCPUs (AMD EPYC).", "r²SCAN relaxation of the stack in our DFT code, 10 runs (394 atoms): 307 to 1,203 s each on 16 vCPUs (AMD EPYC, Intel Xeon)."]}